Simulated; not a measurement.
{"formula": "SnSe2", "space_group": "P-3m1", "property": "an error bar on a formation energy", "method": {"name": "BEEF-vdW's ensemble, starting from the crystal as relaxed in r²SCAN+rVV10", "program": "VASP 6.6.1", "settings": {"compare": "elements"}, "run_in": "BEEF-vdW", "as_run": ["Energies in BEEF-vdW, by VASP. Each spread is one standard deviation over its ensemble of functionals, with the structures and densities held.", "The crystal was relaxed again in BEEF-vdW, and its volume grew by 12.9%."], "by_quantity": ["formation energy: BEEF-vdW, with its ensemble's spread"], "in_general": "The crystal, its elements and competing phases are relaxed in BEEF-vdW, a trained functional with an ensemble of variants (Wellendorff et al., 2012). Of our 124 nonmagnetic compounds, 65% had a measured enthalpy within one spread. BEEF-vdW's formation enthalpies were 0.18 eV per atom too shallow for insulators, 0.12 for carbides, nitrides and borides, and about right for intermetallics. The spread misses errors that all variants share, as in NiO. VASP gives the energies, their parts, forces and stresses, and ASE makes the ensemble's members from the parts. Our own scripts step the structures to their minima, take differences between phases, and work out the members' spread and shares."}, "notes": ["Energies in BEEF-vdW, by VASP. Each spread is one standard deviation over its ensemble of functionals, with the structures and densities held.", "It wasn't set against any competing phase."], "caution": "Some of these results are doubtful; see the notes after them.", "structure": {"cell": {"a": 3.825, "c": 6.232}, "sites": [["Sn", "1a", 0, 0, 0], ["Se", "2d", "1/3", "2/3", 0.2529]], "relaxed_in": "r²SCAN+rVV10", "starting_structure": "a measured one from the Crystallography Open Database"}, "values": {"formation_energy_in_BEEF-vdW_in_eV_per_atom": "-0.331 (relaxed again to a c axis 8% longer than its ground state's)", "spread_of_the_formation_energy_over_BEEF-vdW's_ensemble_in_eV_per_atom": "0.09 (relaxed again to a c axis 8% longer than its ground state's)"}, "notes_on_the_results": {"notes": ["The crystal was relaxed again in BEEF-vdW, and its volume grew by 12.9%.", "Formation energy: −0.331 eV per atom, with a spread of 0.090, from grey Sn (space group Fd-3m) and trigonal Se (space group P3_121).", "In BEEF-vdW the crystal relaxed again to a c axis 8% longer than its ground state's. So a difference from a value for the ground state's structure may be partly the structure's."], "on_the_method": {"uncertainty_of_the_calculation": {"formation energy": "0.09 eV per atom"}}}, "run_times": {"this_calculation": ["VASP, BEEF-vdW single point (3 atoms, 75 k-points, light settings): 9 s on 16 vCPUs (Intel Xeon).", "The learned potential PET-OMat, finite-difference Hessian to precondition DFT's relaxation, 3 runs (3 atoms): 7 to 8 s each on 4 vCPUs (Intel Xeon), summing to 23 s.", "VASP, BEEF-vdW relaxation, 3 runs (3 atoms): from 46 s (288 k-points, 3 steps) to 97 s (144 k-points, 6 steps) on 16 vCPUs, summing to 3.4 min.", "VASP, BEEF-vdW single point with its error ensemble, 3 runs: from 14 s (3 atoms, 288 k-points) to 30 s (2 atoms, 11×11×11 k-mesh) on 16 vCPUs (AMD EPYC), summing to 73 s.", "Together these used 78 vCPU-minutes."]}}